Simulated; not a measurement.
{"formula": "CuSbS2", "space_group": "Pnma", "property": "optical phonons", "units": {"highest phonon at Γ without LO–TO splitting": "cm⁻¹", "highest phonon at Γ with LO–TO splitting": "cm⁻¹", "TO phonon at Γ": "cm⁻¹", "LO phonon at Γ": "cm⁻¹"}, "notes": ["The starting structure is a measured one from the Crystallography Open Database, with 16 atoms in the primitive cell.", "A method without structure_from relaxed the crystal itself. Its time sums all of its runs on this crystal, with any search of magnetic orders. A method with structure_from starts from that ground state, whose runs its time leaves out, and so does one with relaxed_again_from, which then relaxes the crystal by its own method. Runs on elements and free atoms, which many crystals share, are mostly left out too. Machines differ, so like runs' times can differ severalfold. K-points are counted before symmetry."], "notes_on_several_methods": [{"methods": ["B3LYP", "HSE06", "HSE06+D3", "HSEsol", "PBE0", "r²SCAN0", "r²SCANh"], "note": "The force constants come from a coarser k-mesh than usual, and are corrected by the change that r²SCAN shows between the two."}], "caution": "Some of these results are doubtful; see the notes after them.", "calculated": {"learned potentials": [{"method": "PET-MAD, harmonic, on a structure that the potential relaxed and DFT didn't", "program": "the learned potential PET-MAD", "relaxed_again_from": "r²SCAN+rVV10", "calculation": "harmonic phonons in a learned potential", "notes": ["PET-MAD learned no dispersion forces, so the low modes that move whole layers, chains or molecules are unsure."], "values": {"highest phonon at Γ without LO–TO splitting": 327}, "vCPU_hours": 0.1, "longest_run": "phonopy, phonon spectrum and thermal properties from given force constants (16 atoms): 2 s on 4 vCPUs (AMD EPYC)"}, {"method": "PET-OMAD, harmonic, on a structure that the potential relaxed and DFT didn't", "program": "the learned potential PET-OMAD", "relaxed_again_from": "r²SCAN+rVV10", "calculation": "harmonic phonons in a learned potential", "notes": ["PET-OMAD learned no dispersion forces, so the low modes that move whole layers, chains or molecules are unsure."], "values": {"highest phonon at Γ without LO–TO splitting": 341}, "vCPU_hours": 0.082, "longest_run": "phonopy, phonon spectrum and thermal properties from given force constants (16 atoms): 2 s on 4 vCPUs (AMD EPYC)"}, {"method": "PET-OMat, harmonic, on a structure that the potential relaxed and DFT didn't", "program": "the learned potential PET-OMat", "relaxed_again_from": "r²SCAN+rVV10", "calculation": "harmonic phonons in a learned potential", "notes": ["PET-OMat learned no dispersion forces, so the low modes that move whole layers, chains or molecules are unsure."], "values": {"highest phonon at Γ without LO–TO splitting": 327}, "vCPU_hours": 0.08, "longest_run": "phonopy, phonon spectrum and thermal properties from given force constants (16 atoms): 2 s on 4 vCPUs (AMD EPYC)"}], "the local density approximation": [{"method": "LDA", "program": "our DFT code", "structure_from": "LDA", "calculation": "lattice dynamics at Γ", "values": {"highest phonon at Γ without LO–TO splitting": 354}, "vCPU_hours": 1.9, "longest_run": "Our DFT code, LDA DFPT Γ-point phonons with their ground state (16 atoms, 294 k-points): 4.9 min on 16 vCPUs (AMD EPYC)"}, {"method": "LDA", "program": "our DFT code", "structure_from": "LDA", "calculation": "the dielectric response", "qualified_as": {"TO phonon at Γ": "the highest polar mode's", "LO phonon at Γ": "the highest of several in any direction"}, "caution": "Some of these results are doubtful; see the notes after them.", "values": {"highest phonon at Γ with LO–TO splitting": 354, "TO phonon at Γ": 354, "LO phonon at Γ": 354}, "vCPU_hours": 1.1, "longest_run": "Our DFT code, LDA DFPT Γ-point phonons, permittivity and Born charges with their ground state (16 atoms, 80 k-points, 1,296-point k-mesh for the field's response in a reduced basis): 4.0 min on 16 vCPUs (AMD EPYC)", "notes_on_the_results": {"notes": ["In LDA, whose gaps are usually too narrow, the least direct gap is only 0.92 eV, so ε∞, which screens the LO–TO splitting, may be too large."]}}], "GGAs": [{"method": "AM05", "program": "VASP 6.6.1", "structure_from": "AM05", "calculation": "lattice dynamics at Γ", "values": {"highest phonon at Γ without LO–TO splitting": 338}}, {"method": "BLYP", "program": "our DFT code", "structure_from": "BLYP", "calculation": "lattice dynamics at Γ", "values": {"highest phonon at Γ without LO–TO splitting": 306}, "vCPU_hours": 7.4, "longest_run": "Our DFT code, BLYP DFPT Γ-point phonons with their ground state (16 atoms, 420 k-points): 25 min on 16 vCPUs (AMD EPYC)"}, {"method": "BLYP", "program": "our DFT code", "structure_from": "BLYP", "calculation": "the dielectric response", "qualified_as": {"TO phonon at Γ": "the highest polar mode's", "LO phonon at Γ": "the highest of several in any direction"}, "caution": "Some of these results are doubtful; see the notes after them.", "values": {"highest phonon at Γ with LO–TO splitting": 317, "TO phonon at Γ": 306, "LO phonon at Γ": 317}, "vCPU_hours": 1.5, "longest_run": "Our DFT code, BLYP DFPT Γ-point phonons, permittivity and Born charges with their ground state (16 atoms, 100 k-points, 1,296-point k-mesh for the field's response in a reduced basis): 5.7 min on 16 vCPUs (AMD EPYC)", "notes_on_the_results": {"notes": ["In BLYP, whose gaps are usually too narrow, the least direct gap is only 0.59 eV, so ε∞, which screens the LO–TO splitting, may be too large."]}}, {"method": "PBE", "program": "our DFT code", "structure_from": "PBE", "calculation": "lattice dynamics at Γ", "values": {"highest phonon at Γ without LO–TO splitting": 321}, "vCPU_hours": 3.4, "longest_run": "Our DFT code, PBE DFPT Γ-point phonons with their ground state (16 atoms, 264 k-points): 9.5 min on 16 vCPUs (Intel Xeon)"}, {"method": "PBE", "program": "our DFT code", "structure_from": "PBE", "calculation": "the dielectric response", "qualified_as": {"TO phonon at Γ": "the highest polar mode's", "LO phonon at Γ": "the highest of several in any direction"}, "caution": "Some of these results are doubtful; see the notes after them.", "values": {"highest phonon at Γ with LO–TO splitting": 323, "TO phonon at Γ": 321, "LO phonon at Γ": 323}, "vCPU_hours": 1.4, "longest_run": "Our DFT code, PBE DFPT Γ-point phonons, permittivity and Born charges with their ground state (16 atoms, 80 k-points, 448-point k-mesh for the field's response in a reduced basis): 5.4 min on 16 vCPUs (AMD EPYC)", "notes_on_the_results": {"notes": ["In PBE, whose gaps are usually too narrow, the least direct gap is only 0.83 eV, so ε∞, which screens the LO–TO splitting, may be too large."]}}, {"method": "PBEsol", "program": "our DFT code", "structure_from": "PBEsol", "calculation": "lattice dynamics at Γ", "values": {"highest phonon at Γ without LO–TO splitting": 343}, "vCPU_hours": 2.2, "longest_run": "Our DFT code, PBEsol DFPT Γ-point phonons with their ground state (16 atoms, 294 k-points): 5.3 min on 16 vCPUs (AMD EPYC)"}, {"method": "PBEsol", "program": "our DFT code", "structure_from": "PBEsol", "calculation": "the dielectric response", "qualified_as": {"TO phonon at Γ": "the highest polar mode's", "LO phonon at Γ": "the highest of several in any direction"}, "caution": "Some of these results are doubtful; see the notes after them.", "values": {"highest phonon at Γ with LO–TO splitting": 343, "TO phonon at Γ": 343, "LO phonon at Γ": 343}, "vCPU_hours": 1.1, "longest_run": "Our DFT code, PBEsol DFPT Γ-point phonons, permittivity and Born charges with their ground state (16 atoms, 80 k-points, 448-point k-mesh for the field's response in a reduced basis): 4.0 min on 16 vCPUs (AMD EPYC)", "notes_on_the_results": {"notes": ["In PBEsol, whose gaps are usually too narrow, the least direct gap is only 0.92 eV, so ε∞, which screens the LO–TO splitting, may be too large."]}}, {"method": "PBEsol, harmonic, on the crystal relaxed again in that", "program": "our DFT code", "relaxed_again_from": "r²SCAN+rVV10", "calculation": "harmonic phonons", "values": {"highest phonon at Γ without LO–TO splitting": 343, "highest phonon at Γ with LO–TO splitting": 343}, "vCPU_hours": 22, "longest_run": "Our DFT code, PBEsol single point (80 atoms, 40 k-points): 5.3 min on 16 vCPUs (Intel Xeon)", "notes_on_the_results": {"notes": ["The crystal was first relaxed again in that method, from 20.54 to 20.00 Å³ per atom. That method has no dispersion forces, so the low modes that move whole layers, chains or molecules are unsure."]}}, {"method": "revPBE", "program": "our DFT code", "structure_from": "revPBE", "calculation": "lattice dynamics at Γ", "values": {"highest phonon at Γ without LO–TO splitting": 313}, "vCPU_hours": 2.4, "longest_run": "Our DFT code, revPBE DFPT Γ-point phonons with their ground state (16 atoms, 264 k-points): 5.0 min on 16 vCPUs (AMD EPYC)"}, {"method": "revPBE", "program": "our DFT code", "structure_from": "revPBE", "calculation": "the dielectric response", "qualified_as": {"TO phonon at Γ": "the highest polar mode's", "LO phonon at Γ": "the highest of several in any direction"}, "caution": "Some of these results are doubtful; see the notes after them.", "values": {"highest phonon at Γ with LO–TO splitting": 318, "TO phonon at Γ": 313, "LO phonon at Γ": 318}, "vCPU_hours": 1.6, "longest_run": "Our DFT code, revPBE DFPT Γ-point phonons, permittivity and Born charges with their ground state (16 atoms, 80 k-points, 448-point k-mesh for the field's response in a reduced basis): 6.2 min on 16 vCPUs (AMD EPYC)", "notes_on_the_results": {"notes": ["In revPBE, whose gaps are usually too narrow, the least direct gap is only 0.80 eV, so ε∞, which screens the LO–TO splitting, may be too large."]}}, {"method": "RPBE", "program": "our DFT code", "structure_from": "RPBE", "calculation": "lattice dynamics at Γ", "values": {"highest phonon at Γ without LO–TO splitting": 311}, "vCPU_hours": 7.1, "longest_run": "Our DFT code, RPBE DFPT Γ-point phonons with their ground state (16 atoms, 420 k-points): 21 min on 16 vCPUs (AMD EPYC)"}, {"method": "RPBE", "program": "our DFT code", "structure_from": "RPBE", "calculation": "the dielectric response", "qualified_as": {"TO phonon at Γ": "the highest polar mode's", "LO phonon at Γ": "the highest of several in any direction"}, "caution": "Some of these results are doubtful; see the notes after them.", "values": {"highest phonon at Γ with LO–TO splitting": 318, "TO phonon at Γ": 311, "LO phonon at Γ": 318}, "vCPU_hours": 1.7, "longest_run": "Our DFT code, RPBE DFPT Γ-point phonons, permittivity and Born charges with their ground state (16 atoms, 112 k-points, 1,296-point k-mesh for the field's response in a reduced basis): 6.4 min on 16 vCPUs (AMD EPYC)", "notes_on_the_results": {"notes": ["In RPBE, whose gaps are usually too narrow, the least direct gap is only 0.79 eV, so ε∞, which screens the LO–TO splitting, may be too large."]}}], "GGAs with dispersion forces": [{"method": "BEEF-vdW", "program": "VASP 6.6.1", "structure_from": "BEEF-vdW", "calculation": "lattice dynamics at Γ", "values": {"highest phonon at Γ without LO–TO splitting": 316}}, {"method": "optB86b-vdW", "program": "VASP 6.6.1", "structure_from": "optB86b-vdW", "calculation": "lattice dynamics at Γ", "values": {"highest phonon at Γ without LO–TO splitting": 332}}, {"method": "optB88-vdW", "program": "VASP 6.6.1", "structure_from": "optB88-vdW", "calculation": "lattice dynamics at Γ", "values": {"highest phonon at Γ without LO–TO splitting": 323}}, {"method": "PBE+D3", "program": "our DFT code", "structure_from": "PBE+D3", "calculation": "lattice dynamics at Γ", "values": {"highest phonon at Γ without LO–TO splitting": 347}, "vCPU_hours": 3.3, "longest_run": "Our DFT code, PBE+D3 DFPT Γ-point phonons with their ground state (16 atoms, 294 k-points): 10 min on 16 vCPUs (Intel Xeon)"}, {"method": "PBE+D3", "program": "our DFT code", "structure_from": "PBE+D3", "calculation": "the dielectric response", "qualified_as": {"TO phonon at Γ": "the highest polar mode's", "LO phonon at Γ": "the highest of several in any direction"}, "caution": "Some of these results are doubtful; see the notes after them.", "values": {"highest phonon at Γ with LO–TO splitting": 347, "TO phonon at Γ": 347, "LO phonon at Γ": 347}, "vCPU_hours": 1.1, "longest_run": "Our DFT code, PBE+D3 DFPT Γ-point phonons, permittivity and Born charges with their ground state (16 atoms, 80 k-points, 448-point k-mesh for the field's response in a reduced basis): 4.2 min on 16 vCPUs (AMD EPYC)", "notes_on_the_results": {"notes": ["In PBE+D3, whose gaps are usually too narrow, the least direct gap is only 0.98 eV, so ε∞, which screens the LO–TO splitting, may be too large."]}}, {"method": "rev-vdW-DF2", "program": "VASP 6.6.1", "structure_from": "rev-vdW-DF2", "calculation": "lattice dynamics at Γ", "values": {"highest phonon at Γ without LO–TO splitting": 329}}, {"method": "revPBE+D3", "program": "our DFT code", "structure_from": "revPBE+D3", "calculation": "lattice dynamics at Γ", "values": {"highest phonon at Γ without LO–TO splitting": 364}, "vCPU_hours": 1.7, "longest_run": "Our DFT code, revPBE+D3 DFPT Γ-point phonons with their ground state (16 atoms, 294 k-points): 4.2 min on 16 vCPUs (AMD EPYC)"}, {"method": "revPBE+D3", "program": "our DFT code", "structure_from": "revPBE+D3", "calculation": "the dielectric response", "qualified_as": {"TO phonon at Γ": "the highest polar mode's", "LO phonon at Γ": "the highest of several in any direction"}, "caution": "Some of these results are doubtful; see the notes after them.", "values": {"highest phonon at Γ with LO–TO splitting": 364, "TO phonon at Γ": 364, "LO phonon at Γ": 364}, "vCPU_hours": 1.4, "longest_run": "Our DFT code, revPBE+D3 DFPT Γ-point phonons, permittivity and Born charges with their ground state (16 atoms, 80 k-points, 1,296-point k-mesh for the field's response in a reduced basis): 5.3 min on 16 vCPUs (AMD EPYC)", "notes_on_the_results": {"notes": ["In revPBE+D3, whose gaps are usually too narrow, the least direct gap is only 1.11 eV, so ε∞, which screens the LO–TO splitting, may be too large."]}}, {"method": "rVV10", "program": "VASP 6.6.1", "structure_from": "rVV10", "calculation": "lattice dynamics at Γ", "values": {"highest phonon at Γ without LO–TO splitting": 316}}, {"method": "vdW-DF-cx", "program": "VASP 6.6.1", "structure_from": "vdW-DF-cx", "calculation": "lattice dynamics at Γ", "values": {"highest phonon at Γ without LO–TO splitting": 340}}, {"method": "vdW-DF2", "program": "VASP 6.6.1", "structure_from": "vdW-DF2", "calculation": "lattice dynamics at Γ", "values": {"highest phonon at Γ without LO–TO splitting": 292}}, {"method": "vdW-DF3-opt2", "program": "VASP 6.6.1", "structure_from": "vdW-DF3-opt2", "calculation": "lattice dynamics at Γ", "values": {"highest phonon at Γ without LO–TO splitting": 332}}], "meta-GGAs": [{"method": "LAK", "program": "VASP 6.6.1", "structure_from": "LAK", "calculation": "lattice dynamics at Γ", "values": {"highest phonon at Γ without LO–TO splitting": 342}}, {"method": "MS2", "program": "VASP 6.6.1", "structure_from": "MS2", "calculation": "lattice dynamics at Γ", "values": {"highest phonon at Γ without LO–TO splitting": 338}}, {"method": "OFR2", "program": "VASP 6.6.1", "structure_from": "OFR2", "calculation": "lattice dynamics at Γ", "values": {"highest phonon at Γ without LO–TO splitting": 340}}, {"method": "r²SCAN", "program": "our DFT code", "structure_from": "r²SCAN", "calculation": "lattice dynamics at Γ", "values": {"highest phonon at Γ without LO–TO splitting": 340}, "vCPU_hours": 7.0, "longest_run": "Our DFT code, r²SCAN DFPT Γ-point phonons with their ground state (16 atoms, 264 k-points): 21 min on 16 vCPUs (AMD EPYC)"}, {"method": "r²SCAN", "program": "our DFT code", "structure_from": "r²SCAN", "calculation": "the dielectric response", "qualified_as": {"TO phonon at Γ": "the highest polar mode's", "LO phonon at Γ": "the highest of several in any direction"}, "caution": "Some of these results are doubtful; see the notes after them.", "values": {"highest phonon at Γ with LO–TO splitting": 346, "TO phonon at Γ": 340, "LO phonon at Γ": 346}, "vCPU_hours": 3.6, "longest_run": "Our DFT code, r²SCAN DFPT Γ-point phonons, permittivity and Born charges with their ground state (16 atoms, 80 k-points, 448-point k-mesh for the field's response in a reduced basis): 14 min on 16 vCPUs (AMD EPYC)", "notes_on_the_results": {"notes": ["In r²SCAN, whose gaps are usually too narrow, the least direct gap is only 0.99 eV, so ε∞, which screens the LO–TO splitting, may be too large."]}}, {"method": "r²SCAN+D3", "program": "our DFT code", "structure_from": "r²SCAN+D3", "calculation": "lattice dynamics at Γ", "values": {"highest phonon at Γ without LO–TO splitting": 350}, "vCPU_hours": 8.1, "longest_run": "Our DFT code, r²SCAN+D3 DFPT Γ-point phonons with their ground state (16 atoms, 294 k-points): 24 min on 16 vCPUs (AMD EPYC)"}, {"method": "r²SCAN+D3", "program": "our DFT code", "structure_from": "r²SCAN+D3", "calculation": "the dielectric response", "qualified_as": {"TO phonon at Γ": "the highest polar mode's", "LO phonon at Γ": "the highest of several in any direction"}, "caution": "Some of these results are doubtful; see the notes after them.", "values": {"highest phonon at Γ with LO–TO splitting": 351, "TO phonon at Γ": 350, "LO phonon at Γ": 351}, "vCPU_hours": 5.0, "longest_run": "Our DFT code, r²SCAN+D3 DFPT Γ-point phonons, permittivity and Born charges with their ground state (16 atoms, 80 k-points, 448-point k-mesh for the field's response in a reduced basis): 19 min on 16 vCPUs (Intel Xeon)", "notes_on_the_results": {"notes": ["In r²SCAN+D3, whose gaps are usually too narrow, the least direct gap is only 1.08 eV, so ε∞, which screens the LO–TO splitting, may be too large."]}}, {"method": "r²SCAN+D4", "program": "our DFT code", "structure_from": "r²SCAN+D4", "calculation": "lattice dynamics at Γ", "values": {"highest phonon at Γ without LO–TO splitting": 347}, "vCPU_hours": 2.7, "longest_run": "Our DFT code, r²SCAN+D4 finite-difference Γ-point phonons with their ground state (16 atoms, 264 k-points): 5.1 min on 16 vCPUs (AMD EPYC)"}, {"method": "r²SCAN+D4", "program": "our DFT code", "structure_from": "r²SCAN+D4", "calculation": "the dielectric response", "qualified_as": {"TO phonon at Γ": "the highest polar mode's", "LO phonon at Γ": "the highest of several in any direction"}, "caution": "Some of these results are doubtful; see the notes after them.", "values": {"highest phonon at Γ with LO–TO splitting": 349, "TO phonon at Γ": 347, "LO phonon at Γ": 349}, "vCPU_hours": 2.4, "longest_run": "Our DFT code, r²SCAN+D4 finite-difference Γ-point phonons with their ground state (16 atoms, 80 k-points): 4.9 min on 16 vCPUs (Intel Xeon)", "notes_on_the_results": {"notes": ["In r²SCAN, whose gaps are usually too narrow, the least direct gap is only 1.05 eV, so ε∞, which screens the LO–TO splitting, may be too large."]}}, {"method": "r²SCAN+rVV10", "program": "our DFT code", "structure_from": "r²SCAN+rVV10", "calculation": "lattice dynamics at Γ", "values": {"highest phonon at Γ without LO–TO splitting": 347}, "vCPU_hours": 4.1, "longest_run": "Our DFT code, r²SCAN+rVV10 finite-difference Γ-point phonons with their ground state (16 atoms, 264 k-points): 9.2 min on 16 vCPUs (AMD EPYC)"}, {"method": "r²SCAN+rVV10", "program": "VASP 6.6.1", "structure_from": "r²SCAN+rVV10", "calculation": "the dielectric response", "qualified_as": {"TO phonon at Γ": "the highest polar mode's", "LO phonon at Γ": "the highest of several in any direction"}, "notes": ["The repeat took the electronic permittivity from our DFT code, so it doesn't test that."], "values": {"highest phonon at Γ with LO–TO splitting": 348, "TO phonon at Γ": 346, "LO phonon at Γ": 348}}, {"method": "r²SCAN+rVV10", "program": "our DFT code", "structure_from": "r²SCAN+rVV10", "calculation": "the dielectric response", "qualified_as": {"TO phonon at Γ": "the highest polar mode's", "LO phonon at Γ": "the highest of several in any direction"}, "caution": "Some of these results are doubtful; see the notes after them.", "values": {"highest phonon at Γ with LO–TO splitting": 348, "TO phonon at Γ": 347, "LO phonon at Γ": 348}, "vCPU_hours": 2.7, "longest_run": "Our DFT code, r²SCAN+rVV10 finite-difference Γ-point phonons with their ground state (16 atoms, 80 k-points): 6.0 min on 16 vCPUs (AMD EPYC)", "notes_on_the_results": {"notes": ["In r²SCAN, whose gaps are usually too narrow, the least direct gap is only 1.04 eV, so ε∞, which screens the LO–TO splitting, may be too large."]}}, {"method": "r²SCAN+rVV10, harmonic", "program": "our DFT code", "structure_from": "r²SCAN+rVV10", "calculation": "harmonic phonons", "values": {"highest phonon at Γ without LO–TO splitting": 347, "highest phonon at Γ with LO–TO splitting": 348}, "vCPU_hours": 49, "longest_run": "Our DFT code, r²SCAN+rVV10 single point (80 atoms, 16 k-points): 9.9 min on 16 vCPUs (Intel Xeon)"}, {"method": "r²SCAN-L", "program": "VASP 6.6.1", "structure_from": "r²SCAN-L", "calculation": "lattice dynamics at Γ", "values": {"highest phonon at Γ without LO–TO splitting": 332}}, {"method": "SCAN", "program": "VASP 6.6.1", "structure_from": "SCAN", "calculation": "lattice dynamics at Γ", "values": {"highest phonon at Γ without LO–TO splitting": 334}}], "hybrid functionals": [{"method": "B3LYP", "program": "our DFT code", "structure_from": "B3LYP", "calculation": "lattice dynamics at Γ", "values": {"highest phonon at Γ without LO–TO splitting": 339}, "vCPU_hours": 12, "longest_run": "Our DFT code, B3LYP DFPT Γ-point phonons with their ground state (16 atoms, 18 k-points): 17 min on 32 vCPUs (Intel Xeon)"}, {"method": "HSE06", "program": "our DFT code", "structure_from": "HSE06", "calculation": "lattice dynamics at Γ", "values": {"highest phonon at Γ without LO–TO splitting": 349}, "vCPU_hours": 9.2, "longest_run": "Our DFT code, HSE06 DFPT Γ-point phonons with their ground state (16 atoms, 18 k-points): 14 min on 32 vCPUs (AMD EPYC)"}, {"method": "HSE06+D3", "program": "our DFT code", "structure_from": "HSE06+D3", "calculation": "lattice dynamics at Γ", "values": {"highest phonon at Γ without LO–TO splitting": 372}, "vCPU_hours": 6.8, "longest_run": "Our DFT code, HSE06+D3 DFPT Γ-point phonons with their ground state (16 atoms, 18 k-points): 17 min on 16 vCPUs (AMD EPYC)"}, {"method": "HSEsol", "program": "our DFT code", "structure_from": "HSEsol", "calculation": "lattice dynamics at Γ", "values": {"highest phonon at Γ without LO–TO splitting": 359}, "vCPU_hours": 8.2, "longest_run": "Our DFT code, HSEsol DFPT Γ-point phonons with their ground state (16 atoms, 18 k-points): 24 min on 16 vCPUs (Intel Xeon)"}, {"method": "PBE0", "program": "our DFT code", "structure_from": "PBE0", "calculation": "lattice dynamics at Γ", "values": {"highest phonon at Γ without LO–TO splitting": 352}, "vCPU_hours": 14, "longest_run": "Our DFT code, PBE0 DFPT Γ-point phonons with their ground state (16 atoms, 18 k-points): 21 min on 32 vCPUs (AMD EPYC)"}, {"method": "r²SCAN0", "program": "our DFT code", "structure_from": "r²SCAN0", "calculation": "lattice dynamics at Γ", "values": {"highest phonon at Γ without LO–TO splitting": 363}, "vCPU_hours": 13, "longest_run": "Our DFT code, r²SCAN0 DFPT Γ-point phonons with their ground state (16 atoms, 18 k-points): 21 min on 32 vCPUs (AMD EPYC)"}, {"method": "r²SCANh", "program": "our DFT code", "structure_from": "r²SCANh", "calculation": "lattice dynamics at Γ", "values": {"highest phonon at Γ without LO–TO splitting": 350}, "vCPU_hours": 8.3, "longest_run": "Our DFT code, r²SCANh DFPT Γ-point phonons with their ground state (16 atoms, 18 k-points): 11 min on 32 vCPUs (AMD EPYC)"}, {"method": "r²SCANh", "program": "our DFT code", "structure_from": "r²SCANh", "calculation": "the dielectric response", "qualified_as": {"TO phonon at Γ": "the highest polar mode's", "LO phonon at Γ": "the highest of several in any direction"}, "caution": "Some of these results are doubtful; see the notes after them.", "values": {"highest phonon at Γ with LO–TO splitting": 360, "TO phonon at Γ": 350, "LO phonon at Γ": 360}, "vCPU_hours": 233, "longest_run": "Our DFT code, r²SCANh DFPT permittivity and Born charges with their ground state (16 atoms, 108 k-points): 6.8 h on 32 vCPUs (AMD EPYC)", "notes_on_the_results": {"notes": ["The field's k-mesh was a little too coarse. So the response is corrected by two thirds of the change that r²SCAN shows from that mesh to a converged one, since HSE06's electronic permittivity changed by about that share in our tests."]}}]}, "without_a_value": [{"methods": ["the dielectric response, on HSE06 in our DFT code"], "why": "It ran, and gave no value of this that we count. Its report says: This tool's values are printed only as calculated, and are too unsure to count as results. The response to a field didn't converge with the k-points of our usual mesh, and a run on a finer one gave no result. "}, {"methods": ["the dielectric response, on HSE06+D3 in our DFT code"], "why": "It ran, and gave no value of this that we count. Its report says: This tool's values are printed only as calculated, and are too unsure to count as results. The response to a field didn't converge with the k-points of our usual mesh, and a run on a finer one gave no result. "}, {"methods": ["the dielectric response, on HSEsol in our DFT code"], "why": "It ran, and gave no value of this that we count. Its report says: This tool's values are printed only as calculated, and are too unsure to count as results. The response to a field didn't converge with the k-points of our usual mesh, and a run on a finer one gave no result. "}, {"methods": ["the dielectric response, on PBE0 in our DFT code"], "why": "It ran, and gave no value of this that we count. Its report says: This tool's values are printed only as calculated, and are too unsure to count as results. The response to a field didn't converge with the k-points of our usual mesh, and a run on a finer one gave no result. "}, {"methods": ["the dielectric response, on B3LYP in our DFT code"], "why": "It ran, and gave no value of this that we count. Its report says: This tool's values are printed only as calculated, and are too unsure to count as results. The response to a field didn't converge with the k-points of our usual mesh, and no finer one was run."}, {"methods": ["the dielectric response, on r²SCAN0 in our DFT code"], "why": "It ran, and gave no value of this that we count. Its report says: This tool's values are printed only as calculated, and are too unsure to count as results. The response to a field didn't converge with the k-points of our usual mesh, and a run on a finer one gave no result. "}], "notes_on_the_results": {"notes_on_several_methods": [{"methods": ["PBE in our DFT code, on the structure from PBE", "PBEsol in our DFT code, on the structure from PBEsol", "revPBE in our DFT code, on the structure from revPBE", "PBE+D3 in our DFT code, on the structure from PBE+D3", "r²SCAN in our DFT code, on the structure from r²SCAN", "r²SCAN+D3 in our DFT code, on the structure from r²SCAN+D3"], "note": "The k-mesh may be coarse for the vibrations. It wasn't refined further, since a small error in their forces would change the static permittivity by under 4%."}]}}